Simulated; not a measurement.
{"formula": "Pb4Hf2Sb2O13", "space_group": "Imm2", "property": "spin–orbit splittings at the band edges", "method": {"name": "r²SCAN with spin–orbit coupling", "program": "dft", "known_error": "In our tests on 11 semiconductors with no atom heavier than tellurium, r²SCAN's split-off energies were typically 5% under the measured ones (in Carrier and Wei, arXiv:cond-mat/0403409), while its gaps are usually too narrow, and its spin splittings have had only one test against measurement (Sakano et al., arXiv:1205.3005)."}, "notes": ["The bands, and so the gap, were made self-consistent with spin–orbit coupling, with no atom moved.", "Coordinates of k are in the reciprocal axes of the conventional cell.", "The remaining notes are on the crystal's structure and ground state.", "The gap in r²SCAN is typically 20 to 30% too narrow, by our tests.", "With spin–orbit coupling a gap in r²SCAN is usually too narrow, so it needn't be nearer the real one than the gap without."], "structure": {"cell": {"a": 7.527, "b": 7.56, "c": 10.646}, "sites": [["Pb", "4c", 0.2468, 0, 0], ["Pb", "4d", 0, 0.2513, 0.2533], ["Hf", "4d", 0, 0.2515, 0.7524], ["Sb", "4c", 0.2507, 0, 0.5022], ["O", "2a", 0, 0, 0.1311], ["O", "2a", 0, 0, 0.435], ["O", "2a", 0, 0, 0.8356], ["O", "2b", 0, 0.5, 0.0674], ["O", "2b", 0, 0.5, 0.6779], ["O", "8e", 0.2014, 0.3127, 0.8785], ["O", "8e", 0.2039, 0.1892, 0.626]], "relaxed_in": "r²SCAN", "starting_structure": "a calculated one from the Materials Project"}, "values": {"r²SCAN_gap_without_the_coupling_eV": 1.86, "r²SCAN_gap_with_the_coupling_eV": 1.73, "valence_top_at": "near k = (0.02, 0, 0.98)", "conduction_bottom_at": "Γ", "valence_spin_splitting_meV": 5, "valence_spin_splitting_coefficient_α_eV_Å": 0.16, "conduction_spin_splitting_meV": 0, "conduction_spin_splitting_coefficient_α_eV_Å": "under 0.05"}, "ground_state": {"method": "r²SCAN", "program": "dft", "energy_above_hull_meV_per_atom": 0, "magnetic_order": "none"}, "notes_on_the_results": {"notes": ["Without the coupling, neither edge is a threefold level that lies clear of the other bands, so no split-off energy is given.", "Spins at the valence edge: the band's two branches lie 5.4 meV apart. The edge lies 0.021 Å⁻¹ from the zone-boundary point k = (0, 0, 1), where time reversal makes them meet, and under 1 meV higher than the band there. Near that point they part by 2αk, with a linear coefficient α of 0.16 eV Å along [1 0 0] and next to nothing across it. The spins keep mostly to one axis, along [0 1 0]. Their component along it makes up 97% of their squared length, with each direction of k weighted by its splitting squared. Rashba's pattern makes up 68% of the spins' squared length, with the same weights.", "Spins at the conduction edge: the band's two branches lie within 1 meV of each other. Near Γ they have no splitting that is linear in k, or one with a coefficient under 0.05 eV Å. The fit gives about 0.041, which is too small to be resolved here."]}, "run_times": {"this_property": ["r²SCAN+SOC single point with band energies (21 atoms, 3×3×3 k-mesh, with a search for the band edges over many further k-points): 40 s on 16 vCPUs (AMD EPYC)."]}}